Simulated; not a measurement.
{"formula": "Sc2Fe", "space_group": "I4/mmm", "property": "magnetic ordering temperature, exchange couplings and magnons", "method": {"name": "r²SCAN linear response, with a classical Monte Carlo", "program": "The DFT code and UppASD 6.0.2"}, "notes": ["The spins are turned slightly, with all the electrons free to relax, and the energy is mapped on E = −Σ J e·e over pairs of unit vectors, so a positive J favours parallel spins.", "The response is on a k-mesh of 648 points, with 132 empty bands and a smearing of 0.1 eV.", "The model leaves out anisotropy, which can hold a collinear order against a small gain.", "The Curie–Weiss temperature is much rougher than an ordering temperature, and can have the wrong sign where couplings compete.", "A coupling's neighbours are the number of such pairs that an atom of its first site has, on average.", "The remaining notes are on the crystal's structure and ground state.", "r²SCAN puts the magnetic metals Cr, Fe and Co too low in energy beside many of their compounds, so one that has been made can seem unstable, most of all where that element is among its competing phases."], "caution": "Some of these results are doubtful; see the notes after them.", "structure": {"cell": {"a": 3.136, "c": 11.348}, "sites": [["Sc", "4e", 0, 0, 0.3698], ["Fe", "2a", 0, 0, 0]], "relaxed_in": "r²SCAN", "starting_structure": "a calculated one, made by putting other elements into a structure from the Materials Project or the Crystallography Open Database and relaxing it with the learned potential PET-OMat"}, "values": {"neel_temperature_K": null, "mean_field_temperature_K": null, "curie_weiss_temperature_K": -0.71, "model_keeps_the_order": false, "magnon_bandwidth_meV": null, "mean_spins_within_spheres_μB": {"Fe": 0.36}, "chief_couplings": [{"pair": "Fe–Fe", "distance_Å": 3.14, "neighbours": 2, "spins": "opposed", "J_meV": -0.58}, {"pair": "Fe–Fe", "distance_Å": 3.14, "neighbours": 2, "spins": "parallel", "J_meV": -0.3}, {"pair": "Fe–Fe", "distance_Å": 4.44, "neighbours": 4, "spins": "half opposed", "J_meV": 0.35}, {"pair": "Fe–Fe", "distance_Å": 6.09, "neighbours": 8, "spins": "25% opposed", "J_meV": 0.27}, {"pair": "Fe–Fe", "distance_Å": 6.27, "neighbours": 4, "spins": "opposed", "J_meV": -0.61}, {"pair": "Fe–Fe", "distance_Å": 7.54, "neighbours": 16, "spins": "75% opposed", "J_meV": 0.03}, {"pair": "Fe–Fe", "distance_Å": 9.41, "neighbours": 4, "spins": "half opposed", "J_meV": -0.18}, {"pair": "Fe–Fe", "distance_Å": 11.35, "neighbours": 2, "spins": "parallel", "J_meV": 0.14}]}, "ground_state": {"method": "r²SCAN", "program": "dft", "energy_above_hull_meV_per_atom": 110, "magnetic_order": "antiferromagnetic", "kind_of_order_is_decided_in_this_method": false}, "notes_on_the_results": {"notes": ["In this calculation it is a metal.", "All of one atom's couplings add up to: Fe +4.32 meV. In such a sum each counts as positive where it favours this order. The model fades them out between 7 and 14 Å, and each sum is of the faded ones, though the chief couplings are given whole. Pairs that the crystal's symmetry relates have different couplings in this order, which no Heisenberg model on a rigid lattice would give. The couplings are therefore averaged for all but the magnons, and then add up to: Fe +3.43 meV. In the model, parallel spins lie 1.8 meV per spin above this order, with the structure held.", "Cooled in UppASD, the model ends in a spiral or canted state, 0.01 meV per spin below this order. That gain is 0.7% of the cooled state's energy. In that state the Fe–Fe pairs at 3.14 Å that are opposed in this order have a mean cosine of +0.09, and the Fe–Fe pairs at 3.14 Å that are parallel in this order have a mean cosine of +0.09.", "In a classical Monte Carlo (UppASD) the cooled state orders at 9.0 K, against 13 K in mean field. Since that state isn't the collinear order that was calculated, neither of its temperatures is given as a value. Couplings from small turns may not hold so far from the calculated order, so they suggest only that turning some spins would lower it. Moments this small change their size as they turn, which the model leaves out, so the temperatures may be wrong by a factor of two or more.", "The remaining notes are on the crystal's structure and ground state.", "The magnetic order is undecided, since the lowest states are too close to rank with confidence. DFT often gives a metal weak moments that the real one lacks, so this one's may not be real."]}, "run_times": {"this_property": ["r²SCAN single point (12 atoms, 72 k-points, spin-polarised, light settings): 16 s on 4 vCPUs (AMD EPYC).", "r²SCAN single point with exchange couplings (12 atoms, 648 k-points, spin-polarised): 94 min on 16 vCPUs (AMD EPYC).", "UppASD, classical Heisenberg Monte Carlo temperature scan with the model's ground state and spin waves (4 spins and 412 couplings per cell, supercells of some thousands of spins): 3.5 min on 16 vCPUs (AMD EPYC).", "Together these used 26 vCPU-hours."]}}